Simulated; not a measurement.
{"film": "amorphous Si₄O₅N₂", "guest": "Co", "charge": "+1", "method": "Plane-wave PAW DFT in our DFT code, at Γ, in fixed periodic cells with one added atom of the guest. Many starts were proposed by a learned potential, and r²SCAN found every structure here, with a cutoff of 330 eV, coarse grids and a held total spin. Energies are single points at those structures, with a free spin and the program's search for lower electronic states, in r²SCAN, r²SCAN+rVV10 and PBEsol at 570 eV, and in HSE06 and DD-PBE0 at 510 eV. (The cutoffs are smooth, and the program's warnings quote their upper ends, 10% higher.) Another method may prefer another site, spin or path than r²SCAN's. DD-PBE0 is PBE0 with 1/ε∞ of exact exchange, here 0.39. A full shell with a wide gap was tested for a magnetic state only in r²SCAN. There is no spin–orbit coupling, and no thermal or zero-point term. A cell's highest filled and lowest empty Kohn–Sham levels are given where they lie at the guest, shifted for its images, which can put them outside the gap.", "cells": "The film is modelled by 6 periodic cells, with no surface, which were chosen from 32 for a low energy, a wide gap and few dangling bonds. First learned NEP potentials quenched them from the melt at a median rate of about 4 K/ps and a chosen density, with springs against gas molecules, and the learned PET-MAD-S 1.6 annealed those. r²SCAN, in an earlier build of our DFT code, then aged each by keeping whichever of over 100 local disturbances lowered it, and r²SCAN+rVV10 relaxed it to zero stress. This record uses 2 of them.", "check_against_measurements": "This film and charge haven't been checked. In the method's main check, which it missed, singly charged ions' barriers in SiO₂ and As₂Se₃ were about a quarter too low. Six looser comparisons were from 56% too low to 31% too high, and four disputed or doubtful measurements were missed by factors of 2 to 9.", "known_errors": "Cells' barriers scatter by a median 21% of their mean. A missed chain leaves a barrier too high, and a missed site too low. Searched twice as hard from another seed, 11 barriers under 2.8 eV moved by a mean of 7% (37% at worst). Higher ones are usually too high: 11 moved by a mean of 12% (39% at worst), mostly downwards. The RPA, at r²SCAN's structures, differed from 113 full shells' barriers by a mean of 4%, and VASP's r²SCAN from 14 barriers by 1%. In cells four times as large, 9 barriers at charge +1 moved by a mean of 1.4%, and 3 other saddles weren't found again. Real films have rarer and deeper traps, and other defects, than a few small cells do.", "film_alone": {"atoms_in_a_cell": {"N": 20, "O": 50, "Si": 40}, "density_g_per_cm3": 2.5, "r²SCAN_permittivity_at_Γ_as_a_median_of_three_cells": {"static": 4.71, "optical": 2.55}, "gap_at_Γ_eV": {"r²SCAN": 4.7, "r²SCAN+rVV10": 4.6, "PBEsol": 4.09, "HSE06": 5.65, "DD-PBE0": 7.7}}, "definitions": "A cell's barrier is the highest top on the lowest chain of hops found that takes the guest from its lowest site to a site at least 10 Å away, and counts from the lowest site. The search, in r²SCAN, pulled the guest from the low sites in many directions, ran elastic bands between some of them, converged the saddles that mattered, and relaxed to both sides of each. The other methods were run only at the first site and r²SCAN's one or two highest tops, so they can miss their own highest. It's that atom's own barrier, with no field and no other defect. The charge is the whole cell's, and the barrier has no correction for its images. The film's strain energy is that of its atoms as they stand, with the guest taken away, over the untouched film. Its lasting change compares the last site with the first, each emptied and relaxed. Two of the film's atoms count as bonded up to 0.33 Å over their covalent radii's sum, unless both are Si, Ge, B or P and they share two or more N, O or C neighbours. A bond is listed as broken or made only if their distance also changes by over 0.5 Å, and a metal's contacts with metals, Si or Ge aren't listed.", "this_charge's_mean_energy_over_the_stablest_at_mid-gap_eV": {"r²SCAN": 0.1, "HSE06": 0.0}, "mean_barrier_eV": {"r²SCAN": 1.74, "r²SCAN+rVV10": 1.73, "PBEsol": 1.86, "HSE06": 1.6, "DD-PBE0": 1.51}, "methods_spread_percent_of_r²SCAN's": 20, "methods_agree_on_the_cells'_order": true, "rates": {"about": "log₁₀ of the rate a second of such a move, from each method's mean barrier, with an assumed prefactor of 10¹³ a second, no field, and the film and the charge unchanged. An error of 0.2 eV is 1.5 powers of ten at 400 °C.", "100 °C": {"r²SCAN": -10.5, "r²SCAN+rVV10": -10.4, "PBEsol": -12.1, "HSE06": -8.6, "DD-PBE0": -7.4, "r²SCAN's_slowest_and_fastest_cells": [-15.5, -5.6]}, "400 °C": {"r²SCAN": 0.0, "r²SCAN+rVV10": 0.0, "PBEsol": -0.9, "HSE06": 1.0, "DD-PBE0": 1.7, "r²SCAN's_slowest_and_fastest_cells": [-2.8, 2.7]}}, "by_cell": {"cell 1": {"search": "286 pulls and 16 bands met 63 sites and 18 converged saddles, in 6,741 force calls, of which the last 3,831 gained little or nothing.", "barrier_eV": {"r²SCAN": 1.38, "r²SCAN+rVV10": 1.37, "PBEsol": 1.61, "HSE06": 1.27, "DD-PBE0": 1.13}, "r²SCAN": {"lowest_site": {"film's_bonds_changed": {"broken": {"Si–N": 1}, "made": {"Si–O": 1}}, "neighbours_Å": "N 1.85, N 1.98", "guest's_Bader_charge_e": 0.68, "cell's_moment_μB": 2.0, "guest's_Hirshfeld_moment_μB": 1.91, "highest_filled_level": {"over_the_film's_valence_edge_eV": 1.6, "share_on_the_guest": 0.9}, "lowest_empty_level": {"over_the_film's_valence_edge_eV": 4.08, "share_on_the_guest": 0.47}, "film's_strain_energy_eV": 1.36, "atoms_within_3.6_Å_of_the_guest_xyz": "N -0.85 -0.54 1.54; N 0.04 -0.48 -1.93; Si -1.98 -1.59 0.89; Si -0.82 -2.03 -1.97; Si -0.69 0.91 -2.72; Si 1.55 -1.44 -2.09; O 2.70 -0.79 -1.15; N -2.02 -2.14 -0.77; N -1.14 2.39 -1.89; Si -0.79 -0.16 3.18; N 0.63 -2.93 -1.72; O -0.23 1.35 3.24"}, "highest_top": {"distance_from_the_lowest_site_Å": 8.2, "film's_bonds_changed_since_then": {"broken": {"Si–O": 1}, "made": {"Si–N": 1}}, "neighbours_Å": "O 2.15, O 2.31", "guest's_Bader_charge_e": 0.8, "cell's_moment_μB": 2.0, "guest's_Hirshfeld_moment_μB": 1.93, "highest_filled_level": {"over_the_film's_valence_edge_eV": 1.34, "share_on_the_guest": 0.94}, "lowest_empty_level": {"over_the_film's_valence_edge_eV": 3.32, "share_on_the_guest": 0.44}, "film's_strain_energy_eV": 0.53, "atoms_within_3.6_Å_of_the_guest_xyz": "O -0.54 -2.05 -0.30; O -1.69 1.52 -0.43; N 0.09 0.12 2.68; Si -0.75 2.73 0.14; O 2.09 -1.43 1.28; N 0.68 2.65 -0.80; O -0.34 0.92 -2.70; Si -1.88 -2.16 0.64; O -2.82 -1.05 -0.02; O -0.47 2.58 1.73; O -1.33 -2.00 2.15; Si 0.79 2.02 -2.40; Si 1.58 -0.82 2.71; Si 0.28 -3.31 -1.00; Si -1.37 -0.72 3.10; O 2.23 1.29 -2.36"}, "hops": [{"top_eV": 1.25, "neighbours_at_the_top_Å": "O 2.20, O 2.35, O 2.42", "next_site_eV": 0.8, "neighbours_there_Å": "N 2.03, O 2.03, O 2.38", "guest_moves_Å": 5.2, "film's_largest_move_Å": 0.7, "lesser_sites_passed": 3}, {"top_eV": 1.31, "neighbours_at_the_top_Å": "O 2.04, O 2.19, O 2.48", "next_site_eV": 1.08, "neighbours_there_Å": "N 2.15, O 2.28, O 2.33", "guest_moves_Å": 2.8, "film's_largest_move_Å": 0.2, "lesser_sites_passed": 1}, {"top_eV": 1.32, "neighbours_at_the_top_Å": "O 2.02, O 2.02", "next_site_eV": 1.07, "neighbours_there_Å": "O 2.02, O 2.12, O 2.15", "guest_moves_Å": 2.3, "film's_largest_move_Å": 0.4}, {"top_eV": 1.38, "neighbours_at_the_top_Å": "O 2.15, O 2.31", "next_site_eV": 1.06, "neighbours_there_Å": "O 2.03, O 2.15, O 2.15, O 2.19, O 2.38", "guest_moves_Å": 3.4, "film's_largest_move_Å": 0.4, "lesser_sites_passed": 4}, {"top_eV": 1.31, "neighbours_at_the_top_Å": "O 2.08, O 2.13, O 2.15, O 2.33, Si 2.44, N 2.51", "next_site_eV": 0.85, "neighbours_there_Å": "O 2.13, N 2.14, O 2.15, O 2.18", "guest_moves_Å": 1.9, "film's_largest_move_Å": 0.3}, {"top_eV": 1.14, "top_is": "the highest point of a pull or a band, as no saddle converged", "neighbours_at_the_top_Å": "O 2.09, O 2.12, O 2.25, N 2.45", "next_site_eV": 0.77, "neighbours_there_Å": "N 2.05, O 2.15", "guest_moves_Å": 2.9, "film's_largest_move_Å": 0.2, "lesser_sites_passed": 1}], "film's_bonds_changed_at_the_end": {"broken": {"Si–O": 1}, "made": {"Si–N": 1}}, "lasting_change_in_the_film_eV": 0.0}}, "cell 2": {"search": "380 pulls and 22 bands met 89 sites and 20 converged saddles, in 9,124 force calls, of which the last 3,766 gained little or nothing. It had gone on from a lower site that was found after it first ended.", "barrier_eV": {"r²SCAN": 2.11, "r²SCAN+rVV10": 2.1, "PBEsol": 2.12, "HSE06": 1.92, "DD-PBE0": 1.9}, "r²SCAN": {"lowest_site": {"film's_bonds_changed": {"broken": {"Si–N": 3, "Si–O": 1}, "made": {"Si–N": 1, "Si–O": 2}}, "neighbours_Å": "N 1.84, N 1.98, Si 2.31, O 2.48", "guest's_Bader_charge_e": 0.76, "cell's_moment_μB": 2.0, "guest's_Hirshfeld_moment_μB": 1.95, "highest_filled_level": {"over_the_film's_valence_edge_eV": -0.31, "share_on_the_guest": 0.79}, "lowest_empty_level": {"over_the_film's_valence_edge_eV": 1.93, "share_on_the_guest": 0.73}, "film's_strain_energy_eV": 2.9, "atoms_within_3.6_Å_of_the_guest_xyz": "N 1.30 -1.30 -0.01; N -1.70 0.99 -0.19; Si 1.55 1.03 1.36; O 0.19 0.95 2.28; Si -2.35 1.02 -1.75; Si 2.16 -1.78 -1.47; N 0.32 2.89 -1.61; Si -2.86 1.36 1.03; O 1.32 0.83 -2.95; O 2.64 0.20 2.21; N 2.17 2.59 0.89; Si 2.09 -2.70 0.79; O -1.33 1.41 -2.95; O -1.16 -1.66 -2.96"}, "highest_top": {"distance_from_the_lowest_site_Å": 10.9, "film's_bonds_changed_since_then": {"made": {"Si–N": 1}}, "neighbours_Å": "O 2.08, N 2.13, Si 2.19, N 2.25, O 2.34", "guest's_Bader_charge_e": 0.73, "cell's_moment_μB": 2.0, "guest's_Hirshfeld_moment_μB": 1.91, "highest_filled_level": {"over_the_film's_valence_edge_eV": 0.3, "share_on_the_guest": 0.86}, "lowest_empty_level": {"over_the_film's_valence_edge_eV": 2.83, "share_on_the_guest": 0.84}, "film's_strain_energy_eV": 0.88, "atoms_within_3.6_Å_of_the_guest_xyz": "O -0.67 -1.89 -0.57; N -0.51 1.84 -0.94; Si 1.16 1.85 -0.18; N 2.12 0.52 0.56; O -1.99 -0.31 1.19; Si -1.95 -1.79 0.47; O 0.55 -0.55 2.58; Si 2.10 -0.27 2.09; N 0.55 2.94 1.00; Si -0.90 3.15 0.13; O -2.68 0.66 -1.78; Si -1.62 1.79 -2.26; Si -0.03 -3.29 -1.28; N 2.48 2.27 -1.16"}, "hops": [{"top_eV": 1.04, "neighbours_at_the_top_Å": "N 1.92, N 2.03, O 2.14, Si 2.36", "next_site_eV": 0.73, "neighbours_there_Å": "N 1.94, O 2.13, N 2.14, Si 2.33, N 2.34, Si 2.41", "guest_moves_Å": 1.8, "film's_largest_move_Å": 0.5, "lesser_sites_passed": 1}, {"top_eV": 1.85, "neighbours_at_the_top_Å": "N 2.10, O 2.10", "next_site_eV": 1.56, "neighbours_there_Å": "N 2.09, O 2.20, O 2.33, O 2.38, O 2.51", "guest_moves_Å": 3.4, "film's_largest_move_Å": 0.3, "lesser_sites_passed": 1}, {"top_eV": 1.79, "neighbours_at_the_top_Å": "O 2.06, O 2.09, N 2.16, Si 2.44, O 2.50", "next_site_eV": 1.64, "neighbours_there_Å": "O 2.07, O 2.08, O 2.10", "guest_moves_Å": 2.3, "film's_largest_move_Å": 0.3, "lesser_sites_passed": 1}, {"top_eV": 1.82, "neighbours_at_the_top_Å": "O 2.07, O 2.24, O 2.31", "next_site_eV": 1.32, "neighbours_there_Å": "N 1.95, O 2.10, O 2.19", "guest_moves_Å": 3.0, "film's_largest_move_Å": 0.3, "lesser_sites_passed": 1}, {"top_eV": 2.11, "neighbours_at_the_top_Å": "O 2.08, N 2.13, Si 2.19, N 2.25, O 2.34", "next_site_eV": 1.51, "neighbours_there_Å": "O 2.10, N 2.12, O 2.19, O 2.40", "guest_moves_Å": 4.0, "film's_largest_move_Å": 0.2, "lesser_sites_passed": 1}], "film's_bonds_changed_at_the_end": {"made": {"Si–N": 1}}, "lasting_change_in_the_film_eV": 0.0}}}, "run_times": ["further relaxations at one charge, in r²SCAN at the searches' cutoff, in our DFT code, 2 runs (111 atoms): 148 to 201 s each on one H100.", "a stretch of the search for hops, in r²SCAN at the searches' cutoff, in our DFT code, 3 runs (111 atoms): 1,403 to 2,917 s each on one H100.", "bands that could complete a lower chain, in r²SCAN at the searches' cutoff, in our DFT code, 3 runs (111 atoms): 68 to 119 s each on one H100.", "single points in r²SCAN, with the search for lower states, in our DFT code, 8 runs (110 to 111 atoms): 113 to 731 s each on 8 vCPUs (AMD EPYC, AMD EPYC 9755).", "single points in r²SCAN, then r²SCAN+rVV10, then PBEsol, with the search for lower states, in our DFT code, 5 runs (111 atoms): 249 to 415 s each on 8 vCPUs (AMD EPYC, AMD EPYC 9755).", "single points in HSE06, then DD-PBE0, with the search for lower states, in our DFT code, 4 runs (111 atoms): 36 to 47 s each on one H100.", "hybrid single points in our DFT code, with no result as it stopped with an error: 43 s on one H100.", "single points in HSE06, then DD-PBE0, with the search for lower states, in our DFT code (111 atoms): 2,116 s on 16 vCPUs (Intel Xeon).", "relaxations of the film with the guest taken out, in r²SCAN at the searches' cutoff, in our DFT code, 3 runs (110 atoms): 133 to 470 s each on 4 vCPUs (AMD EPYC 9755, Intel Xeon)."]}